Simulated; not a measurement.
{"formula": "Ti6ZnC", "space_group": "R-3", "property": "plasma frequency and Fermi velocity", "method": {"name": "r²SCAN", "program": "The DFT code and BoltzTraP2 26.3.1", "known_error": "In our tests on 28 metals, its plasma frequencies missed the measured ones by 13% in the median and were mostly too high, most of all in the magnets Fe and FeSn, at 1.7 and 2.6 times the measured."}, "notes": ["BoltzTraP2 interpolated the bands from 804 irreducible k-points. The sums over the Fermi surface are at 300 K, without spin–orbit coupling. The plasma frequency is Drude's, unscreened. All electrons are taken to have one mean free path λ, which isn't calculated. Correlations that make electrons heavier are left out.", "These are the figures of the magnetic order that is given, and can change much with that order."], "caution": "The crystal's structure or ground state is in some doubt; see the notes after the results.", "structure": {"cell": {"a": 7.79, "c": 7.092}, "sites": [["Ti", "18f", 0.0666, 0.2431, 0.6677], ["Zn", "3a", 0, 0, 0], ["C", "3b", 0, 0, 0.5]], "relaxed_in": "r²SCAN", "starting_structure": "a calculated one from the Alexandria database"}, "values": {"plasma_frequency_eV": 2.13, "rms_fermi_velocity_1e5_m_per_s": 1.75, "resistivity_times_mean_free_path_1e-16_ohm_m2": 20.5, "lowest_plasma_frequency_eV": 2.13, "highest_plasma_frequency_eV": 2.14, "resistivity_times_mean_free_path_along_best_axis_1e-16_ohm_m2": 20.1, "resistivity_times_mean_free_path_along_worst_axis_1e-16_ohm_m2": 20.6, "spin_polarisation_of_current_percent": 13}, "ground_state": {"method": "r²SCAN", "program": "dft", "energy_above_hull_meV_per_atom": 100, "magnetic_order": "ferromagnetic", "kind_of_order_is_decided_in_this_method": false}, "notes_on_the_results": {"notes": ["The plasma frequency is 2.13 eV in the ab plane and 2.14 along c, with a root mean square of 2.13.", "The resistivity times λ is 20.6 × 10⁻¹⁶ Ω m² in the ab plane and 20.1 along c, with a harmonic mean of 20.5.", "The mean plasma frequency is 1.60 eV for the majority spin and 1.41 eV for the minority spin, which add in squares. In these sums the two spins have 0.37 and 0.51 states per eV and atom, with root-mean-square velocities of 2.04 and 1.52 × 10⁵ m/s. With one relaxation time, the current's spin polarisation is 13%, in favour of the majority spin.", "The remaining notes are on the crystal's structure and ground state.", "The magnetic order is undecided, since the lowest states are too close to rank with confidence. DFT often gives a metal weak moments that the real one lacks, so this one's may not be real."]}, "run_times": {"this_property": ["r²SCAN single point with band energies, 5 runs (8 atoms, 800 k-points, spin-polarised): from 17 s (bands at 320 k-points) to 49 s (bands at 342 k-points) on 16 vCPUs, summing to 2.5 min.", "BoltzTraP2, band interpolation and Boltzmann transport, 3 runs (8 atoms, 13 bands): from 7 s (120 irreducible k-points) to 9 s (804 irreducible k-points) on 4 vCPUs (AMD EPYC), summing to 23 s.", "Together these used 42 vCPU-minutes."]}}